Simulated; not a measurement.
{"formula": "SrAl2Sb2", "space_group": "R-3m", "property": "refractive index and optical absorption", "method": {"name": "r²SCAN+rVV10 by independent particles, moved to HSE06's gap, without excitons, local fields, phonons or spin–orbit coupling", "program": "dft", "known_error": "In our tests on 54 crystals with direct gaps over 1.2 eV, it missed the refractive index measured below the gap by 3% on average, while Abbe numbers were about a quarter too high, and absorption near the edge was often only half the measured."}, "notes": ["If p, d or f levels of Sb form a band edge, spin–orbit coupling mixes them, which can shrink the spread between polarisations.", "Coordinates of k are in the reciprocal axes of the conventional cell."], "caution": "Some of these results are doubtful; see the notes after them.", "values": {"refractive_index_at_long_wavelengths": 3.37, "electronic_permittivity": 11.4, "refractive_index_at_589_nm": 4.26, "refractive_index_at_589_nm_by_polarisation": {"across c": 4.2, "along c": 4.39}, "birefringence_at_long_wavelengths": 0.022, "birefringence_at_589_nm": 0.186, "abbe_number": null, "onset_of_direct_absorption_at_1_per_μm_eV": 1.43, "onset_above_band_gap_eV": 1.11, "onset_of_direct_absorption_at_10_per_μm_eV": 2.09, "direct_absorption_at_589_nm_per_μm": 10, "efficiency_of_an_ideal_solar_cell_0.5_μm_thick_by_direct_absorption_percent": 2.6}, "structure": {"cell": {"a": 4.362, "c": 27.109}, "sites": [["Sr", "3a", 0, 0, 0], ["Al", "6c", 0, 0, 0.4531], ["Sb", "6c", 0, 0, 0.2523]], "relaxed_in": "r²SCAN+rVV10", "starting_structure": "a calculated one from the Alexandria database"}, "ground_state": {"method": "r²SCAN+rVV10", "program": "dft", "energy_above_hull_meV_per_atom": 36, "magnetic_order": "none"}, "notes_on_the_results": {"notes": ["Every transition is moved up by 0.15 eV, which makes the least direct gap 0.99 eV, as in HSE06. The band gap in HSE06 is 0.32 eV, and without phonons nothing is absorbed between the two.", "The transition across r²SCAN+rVV10's least direct gap, at the zone-boundary point k = (0, 0, 1.5), is allowed: its Kane energy 2|p|²/m is 1.65 eV, as a mean over polarisations (0.00 across c and 5.0 along c).", "Direct absorption that is under 1 per μm, but can still matter in a thick piece, begins at the least direct gap of 0.99 eV.", "Some polarisation reaches 1 per μm at 1.12 eV, and at 1.63 eV all of them do, a spread of 0.50 eV. By axis, it is first reached at 1.63 eV across c and 1.12 eV along c.", "Up to 8 eV, the mean ε₂, smoothed, has peaks of 22 at 3.3 eV and 23 at 3.9 eV.", "Light of 589 nm lies above the direct gap, so the index there is the real part of a complex one, which we haven't tested and which can change fast with the wavelength. The mean index rises by 0.2309 from 656 to 486 nm, for an Abbe number of 14.1, which doesn't count, since the crystal absorbs at or near those wavelengths.", "Sunlight (AM1.5G) offers 68.7 mA/cm² above the band gap of 0.32 eV, of which a film 500 nm thick on a mirror, with no reflection at its front, absorbs 35.7 by direct transitions. With only the radiative loss of a perfect absorber with that gap, a film's efficiency would be 2.6%. With so indirect a gap a real film also absorbs with a phonon's help, as silicon does, and could be far more efficient.", "The onsets share the error of HSE06's gap. In our tests on 27 semiconductors to which it gave under 1 eV, HSE06 missed the measured gap by 0.2 eV on average.", "The remaining notes are on the crystal's structure and ground state.", "In r²SCAN+rVV10, a gap as narrow as this crystal's is often half the real one, or less."]}, "run_times": {"this_property": ["HSE06 single point with band energies, 2 runs (5 atoms, 100 k-points): 14 s (bands at 3 k-points) and 15 s (bands at 2 k-points) on 16 vCPUs (AMD EPYC).", "r²SCAN+rVV10 single point with independent-particle optics, 2 runs (5 atoms, 256 k-points): 10 s (1 k-point for the optics, 14 empty bands) and 4.9 min (32 empty bands) on 4 vCPUs (AMD EPYC).", "Together these used 28 vCPU-minutes."]}}